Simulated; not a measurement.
{"material": "amorphous C₆₆H₂₆Si₈ at 2.274 g/cm³", "nominal_atomic_percent": {"C": 66.0, "H": 26.0, "Si": 8.0}, "how_its_cells_were_made": "Learned potentials (NEPs) cooled 6 melts of about 123 atoms (starting temperature 3900 to 4000 K) at 8.8 to 140 K/ps, at the stated density. Of several coolings of each, the amorphous one of lowest energy was annealed by the learned potential PET-MAD. The amorphous ones were 6 from NEP89. VASP, in r²SCAN+rVV10 without spin, then relaxed each glass's atoms at 0 K. Springs hindered gas molecules from forming while it was hot. The density is an input. So fast a quench leaves far more dangling bonds than a real film has, and the composition may really crystallise or unmix.", "cell": "Number 5 of 6. One cell's values scatter about the glass's.", "atoms_in_the_cell": {"C": 81, "H": 32, "Si": 9}, "structure": {"method": "A learned potential's quench, last relaxed in r²SCAN+rVV10 by our DFT code.", "cubic_cell_side_angstrom": 9.721, "positions_angstrom": {"C": [[4.42, 5.74, 9.72], [8.29, 6.08, 7.43], [5.96, 2.52, 0.51], [9.03, 8.82, 0.96], [6.26, 1.98, 7.98], [2.68, 4.71, 1.73], [8.05, 3.25, 9.22], [4.2, 2.79, 5.6], [6.4, 3.09, 1.71], [0.7, 3.33, 6.61], [9.05, 9.57, 3.42], [6.23, 3.67, 4.11], [4.94, 5.54, 6.52], [1.62, 6.94, 7.51], [8.8, 3.83, 8.14], [6.72, 0.1, 6.56], [8.86, 5.32, 8.54], [8.32, 7.44, 7.18], [0.94, 3.8, 3.0], [9.5, 5.53, 9.71], [3.87, 2.09, 4.36], [2.68, 4.04, 9.05], [8.09, 1.78, 4.49], [8.23, 0.35, 4.54], [3.95, 1.24, 2.28], [3.46, 8.72, 5.2], [7.67, 9.29, 5.53], [1.07, 9.24, 5.08], [2.46, 0.09, 5.37], [4.5, 2.24, 3.09], [3.5, 5.33, 7.03], [0.56, 9.12, 3.65], [9.25, 3.21, 5.95], [9.22, 8.33, 8.07], [8.55, 9.02, 9.25], [4.4, 0.31, 7.67], [5.06, 1.32, 8.51], [2.76, 1.1, 4.25], [4.87, 1.67, 0.08], [7.29, 0.85, 7.72], [1.34, 3.9, 9.12], [9.25, 2.7, 4.57], [7.59, 7.27, 3.39], [0.9, 7.79, 8.42], [5.63, 3.1, 2.87], [9.4, 3.77, 3.46], [1.29, 8.46, 2.52], [4.56, 9.18, 0.9], [3.11, 2.85, 6.62], [3.49, 8.24, 1.44], [7.72, 6.92, 4.82], [7.77, 3.6, 1.82], [7.67, 5.55, 5.09], [6.78, 2.79, 9.1], [2.77, 7.63, 0.28], [2.9, 6.41, 7.91], [8.82, 3.29, 0.77], [0.84, 8.89, 1.05], [4.76, 8.76, 5.54], [3.07, 0.43, 2.98], [0.53, 3.33, 8.05], [5.33, 9.63, 6.52], [5.41, 6.21, 1.05], [1.35, 4.39, 1.78], [7.29, 4.64, 4.0], [1.91, 3.33, 5.85], [3.95, 0.89, 0.87], [6.76, 2.23, 4.66], [8.16, 4.27, 2.96], [3.46, 3.9, 7.74], [0.41, 4.29, 0.58], [1.14, 6.43, 6.28], [3.44, 6.72, 9.15], [8.44, 0.02, 2.04], [8.18, 3.79, 6.77], [7.93, 7.86, 5.84], [7.94, 5.19, 6.39], [3.5, 4.56, 0.48], [1.49, 8.07, 9.68], [2.67, 8.95, 2.43], [7.59, 0.18, 9.02]], "H": [[1.46, 1.87, 1.71], [6.03, 5.37, 1.37], [5.26, 7.9, 3.31], [7.23, 3.28, 6.76], [0.2, 6.71, 5.85], [9.26, 2.29, 0.92], [8.78, 7.8, 1.25], [9.66, 6.48, 0.46], [7.35, 9.64, 2.09], [5.15, 6.59, 6.32], [5.02, 5.32, 8.91], [1.24, 7.36, 2.6], [4.22, 3.79, 0.75], [9.42, 9.14, 7.37], [1.05, 8.26, 5.56], [8.58, 7.19, 2.94], [5.43, 8.02, 5.14], [5.44, 9.25, 1.56], [0.35, 0.14, 5.6], [9.66, 0.82, 7.64], [5.7, 5.2, 7.22], [4.13, 9.1, 8.18], [6.98, 6.53, 2.89], [6.1, 6.95, 0.61], [8.59, 1.06, 1.76], [4.93, 8.81, 9.67], [4.48, 3.69, 8.05], [8.21, 1.32, 7.35], [6.15, 1.44, 4.19], [3.1, 7.85, 4.65], [7.18, 8.25, 3.22], [7.1, 0.63, 0.15]], "Si": [[1.42, 2.51, 4.25], [1.86, 0.85, 0.72], [0.98, 1.48, 8.41], [2.23, 5.23, 5.56], [5.79, 2.07, 6.18], [3.29, 5.33, 3.44], [2.75, 1.03, 7.04], [4.84, 4.49, 4.98], [4.48, 7.01, 2.46]]}}, "density": {"method": "It's an input.", "g_per_cm3": 2.27}, "pressure": {"method": "The static pressure at that density, in r²SCAN+rVV10 by our DFT code.", "known_error": "It was within 1.5 GPa of VASP's in 19 films. It depends on the quench, and isn't a prediction of a deposited film's stress.", "gpa": 8.3}, "thermal_conductivity": {"method": "Calculated by the harmonic theory of Allen and Feldman, in r²SCAN+rVV10 without spin, by our plane-wave PAW DFT code. That relaxed the cell's atoms again at its volume, to 0.003 eV/Å, and found its force constants by perturbation theory, at 500 eV and the k-point (¼, ¼, ¼). They were interpolated to 4×4×4 wavevectors. The long-ranged forces of the Born charges are left out in this cell, where the filled and empty levels at that k-point, which may be a defect's, lie within 0.5 eV, and the levels there are smeared by 0.05 eV. A mode's diffusivity sums its couplings to the others by the heat flux, and we gave that sum's delta function a Gaussian's standard deviation of 2.5 meV, which is four spacings of the lower half of the modes. The modes have Bose–Einstein statistics, and the structure is frozen at every temperature. Anharmonicity, the long free paths of sound waves, any electrons' heat and a film's interfaces are left out.", "known_error": "It failed its check, and can read far too low. For 17 films of silicon nitride, silicon and carbon at room temperature, it gave a median 0.7 of the measured value, and 0.4 to 1.0 for eight in ten. It told them apart no better than one constant does. Hydrogenated silicon came out at a third of the measured value, and a bulk diamond-like carbon at under a tenth. Three carbon films read 0.8 to 1.5 at room temperature, and 0.4 to 0.9 at 100 K.", "cautions": ["Some of these results are doubtful; see the notes after them."], "at_300_k_w_per_m_k": 1.23, "along_x_y_and_z_at_300_k_w_per_m_k": [1.04, 1.01, 1.65], "by_temperature_w_per_m_k": {"100 K": 0.404, "150 K": 0.664, "200 K": 0.89, "250 K": 1.08, "300 K": 1.23, "400 K": 1.46, "500 K": 1.6, "600 K": 1.7}, "notes_on_the_results": {"cautions": ["In this cell, halving or doubling the Gaussian changes the value at 100 K by 19%."]}}, "run_times": ["r²SCAN+rVV10 relaxation, perturbation theory and Allen–Feldman sums in our DFT code (122 atoms): 478 s on 16 vCPUs (AMD EPYC)."]}